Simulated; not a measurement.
{"formula": "CdTe", "space_group": "F-43m", "property": "vacancy", "of": {"defect": "Te vacancy", "charge": 0}, "method": {"name": "r²SCAN+rVV10 supercell, relaxed in a fixed cell", "program": "dft", "known_error": "In 25 pure metals the vacancy's energy was 0.3 eV from the measured one on average and up to 1.1 eV off, and five vacancies other than O's in compounds with a gap were 0.2 to 1.1 eV too low; no alloy or metallic compound was checked, and of magnetic compounds only two oxides, whose O vacancies were 0.3 and 0.9 eV too high."}, "notes": ["It is in a supercell of 64 atoms that repeats every 13.0 Å.", "In the compound the chemical potential of Te is at most its element's, and wherever it is lower, the vacancy costs less by as much.", "Only the neutral defect was calculated, though in a crystal with a gap a charged one may cost less.", "The values leave out spin–orbit coupling.", "The remaining notes are on the crystal's structure and ground state.", "Without spin–orbit coupling, a narrow gap in r²SCAN+rVV10 of a compound of Sb, Te, Hg or Tl can be too wide as well as too narrow.", "With spin–orbit coupling a gap in r²SCAN+rVV10 is usually too narrow, so it needn't be nearer the real one than the gap without."], "values": {"formation_energy_with_its_atom_put_in_its_element_eV": 2.89, "the_same_with_no_atom_moved_eV": 3.85, "element_as": "trigonal Te (space group P3_121)", "change_of_net_moment_muB": 0.0}, "structure": {"cell": {"a": 6.52}, "sites": [["Cd", "4a", 0, 0, 0], ["Te", "4c", 0.25, 0.25, 0.25]], "relaxed_in": "r²SCAN+rVV10", "starting_structure": "a measured one from the Crystallography Open Database"}, "ground_state": {"method": "r²SCAN+rVV10", "program": "dft", "energy_above_hull_meV_per_atom": 0, "magnetic_order": "none"}, "notes_on_the_results": {"notes": ["Relaxing moves the nearest atoms: 4 Cd by between 0.79 Å inwards and 0.66 Å outwards. The distances that shorten by 0.4 Å or more, to under 3.6 Å, are 3 Cd–Cd from 4.61 to 3.16 Å.", "The crystal's gap in r²SCAN+rVV10 is 1.17 eV, and the vacancy leaves no level deep in it, and no free electrons or holes. Its filled levels lie in the valence band or near it, so any electrons that it frees have gone there.", "A learned potential (PET-OMat) gave DFT its first guess. It also pushed the atoms around this vacancy to look for other minima, and the lowest that it reached in that way led DFT to the form that counts. Such a search can miss a still lower one. Also relaxed: the same site from its first guess, 0.24 eV higher (its largest move is Cd's 0.64 Å and its tightest new contact is Cd–Cd at 3.56 Å)."]}, "run_times": {"this_property": ["The learned potential PET-OMat, relaxations of a supercell with a vacancy (63 atoms, 1 defect position): 29 s on 16 vCPUs (AMD EPYC).", "r²SCAN+rVV10 relaxation in a fixed cell, 4 runs (4 k-points): from 1.8 min to 5.3 min (both of those: 63 atoms, 4 steps) on 16 vCPUs, summing to 14 min.", "r²SCAN+rVV10 single point, 9 runs: from 31 s (63 atoms, 4 k-points) to 3.8 min (63 atoms, 4 k-points, spin-polarised) on 16 vCPUs, summing to 19 min.", "r²SCAN+rVV10 single point, 2 runs (2 atoms): 2 s (256 k-points) and 2 s (128 k-points) on 4 vCPUs (AMD EPYC).", "Together these used 8.7 vCPU-hours.", "Its runs, timed or not, include those on the perfect crystal, but not any shared ones behind its element's energy."]}}